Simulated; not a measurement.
{"formula": "Nb3FeN", "space_group": "Cmcm", "property": "orbital make-up of the electronic states", "method": {"name": "r²SCAN, with Löwdin's projections of the states", "program": "our DFT code", "known_error": "In our tests on 61 crystals, our DFT code and VASP agreed within 0.05 eV on a centre and 1 point on a share nine times in ten, but another choice of orbitals often changes a share by 10 to 60% of itself, and typically moves a centre by 0.1 eV, or by 0.3 for an early metal's d and 0.7 for a metal's p."}, "notes": ["Our DFT code projects the states on free atoms' orbitals, made orthogonal by Löwdin's method, and our own script averages over energy, so counts and shares are approximate.", "A shell's centre is the mean energy of the middle 80% of its filled states, over all its element's atoms, and its marks are the means around their 10% and 90% points. Its count includes its share of the bonds, so a formally empty shell has one too.", "What a shell has below the lowest energy that is counted, as in the 2s bands of N, O and F, is left out, so its count can be short.", "Energies are from the Fermi level, and states are counted down to −12 eV. A shell may have gaps between its marks, so its centre is a mean and needn't be a level. Weight in a distant band can pull a mark far out, and the centre too.", "Densities of states are of both spins, and are converged to about 5%, except beside narrow peaks and in dips. Those at the Fermi level are averaged over about 0.1 eV, so beside a steep edge they take in its tail.", "The rest of the states lies in shells that aren't named, such as most elements' outer s, or in no orbital, as between the atoms. Most metals' empty p shells aren't projected on, so their neighbours' counts and shares take in part of that weight.", "The remaining notes are on the crystal's structure and ground state.", "r²SCAN can give a metal moments that are too large, or that the real one lacks, and can choose the wrong order."], "values": {"filled_shells": {"Nb 4d": {"electrons_per_atom": 4.0, "centre_eV": -2.64, "lower_mark_eV": -6.0, "upper_mark_eV": -0.6}, "Fe 3d": {"electrons_per_atom": 6.7, "centre_eV": -2.42, "lower_mark_eV": -3.7, "upper_mark_eV": -0.7}, "N 2p": {"electrons_per_atom": 4.0, "centre_eV": -6.01, "lower_mark_eV": -6.9, "upper_mark_eV": -3.5}}, "states_at_the_fermi_level_per_eV_per_atom": 0.67, "mean_states_per_eV_per_atom_in_ranges_from_the_fermi_level": {"−1.5 to 0 eV": 0.8, "−0.3 to 0 eV": 0.63, "0 to 0.3 eV": 0.68, "0 to 1.5 eV": 0.67}, "shares_at_the_fermi_level_percent": {"Nb 4d": 64, "Fe 3d": 25, "N 2p": 2, "the rest": 9}, "states_at_the_fermi_level_per_eV_per_atom_of_its_element": {"Nb 4d": 0.72, "Fe 3d": 0.85, "N 2p": 0.056}}, "structure": {"cell": {"a": 3.154, "b": 10.672, "c": 8.329}, "sites": [["Nb", "4c", 0, 0.0573, 0.25], ["Nb", "8f", 0, 0.3646, 0.0539], ["Fe", "4c", 0, 0.7437, 0.25], ["N", "4a", 0, 0, 0]], "relaxed_in": "r²SCAN", "starting_structure": "a calculated one from the Alexandria database"}, "ground_state": {"method": "r²SCAN", "program": "our DFT code", "energy_above_hull_meV_per_atom": 78, "magnetic_order": "antiferromagnetic"}, "notes_on_the_results": {"notes": ["Within 1.5 eV of the Fermi level the density of states, per eV and atom and averaged over about 0.1 eV, is highest (1.03) at −1.45 eV. Within 1.5 eV of the Fermi level it is lowest (0.53) at +0.30 eV."]}, "run_times": {"this_property": ["Our DFT code, r²SCAN single point with density of states (20 atoms, 220 k-points, 1,008-point k-mesh for the density of states, spin-polarised): 2.8 min on 16 vCPUs (Intel Xeon)."]}}